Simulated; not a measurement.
{"formula": "CaAl2O4", "space_group": "P2_1", "property": "Raman spectrum", "method": {"name": "harmonic modes at Γ, from force constants, Born charges and Raman tensors by perturbation theory in r²SCAN, with Placzek's formula for a powder's areas at 532 nm and 300 K, off resonance", "program": "The DFT code, with our own scripts for the modes, their symmetries and their areas", "known_error": "In our tests on 40 insulators, half of 110 measured Raman lines were met within 1.4%, and nine in ten within 7%; the line of largest area was the one that is measured strongest in 8 of 10 crystals (whose spectra we took from memory), and no efficiency was set against a measured one."}, "notes": ["Strongest means of largest area. Widths aren't calculated, and a narrow line may stand taller.", "Only a few kinds of bond are examined in naming a mode's motion, so it may also stretch others.", "Stability away from Γ wasn't calculated.", "The remaining notes are on the crystal's structure and ground state.", "The gap in r²SCAN is typically 20 to 30% too narrow, by our tests."], "caution": "The crystal's structure or ground state is in some doubt; see the notes after the results.", "values": {"lines_allowed_by_symmetry": 81, "strongest_line_cm-1": 514, "strongest_line_percent_of_area": 39, "strongest_line_efficiency_1e-9_per_cm_per_sr": 28, "total_efficiency_1e-9_per_cm_per_sr": 73, "lines": [{"frequency_cm-1": 90, "symmetry": "B", "area_percent_of_strongest": 2, "kinetic_energy_and_motion": "O 48%, Ca 32%, Al 20%"}, {"frequency_cm-1": 93, "symmetry": "A", "area_percent_of_strongest": 21, "kinetic_energy_and_motion": "O 72%, Al 19%"}, {"frequency_cm-1": 107, "symmetry": "A", "area_percent_of_strongest": 4, "kinetic_energy_and_motion": "O 64%, Al 21%"}, {"frequency_cm-1": 110, "symmetry": "B", "area_percent_of_strongest": 2, "kinetic_energy_and_motion": "O 74%, Al 17%"}, {"frequency_cm-1": 121, "symmetry": "A", "area_percent_of_strongest": 6, "kinetic_energy_and_motion": "O 48%, Ca 28%, Al 24%"}, {"frequency_cm-1": 129, "symmetry": "A", "area_percent_of_strongest": 12, "kinetic_energy_and_motion": "Ca 74%, O 16%"}, {"frequency_cm-1": 138, "symmetry": "B", "area_percent_of_strongest": 2, "kinetic_energy_and_motion": "O 64%, Ca 18%, Al 18%"}, {"frequency_cm-1": 153, "symmetry": "B", "area_percent_of_strongest": 3, "kinetic_energy_and_motion": "Ca 77%, O 17%"}, {"frequency_cm-1": 157, "symmetry": "A", "area_percent_of_strongest": 4, "kinetic_energy_and_motion": "Ca 46%, O 38%, Al 17%"}, {"frequency_cm-1": 162, "symmetry": "A", "area_percent_of_strongest": 4, "kinetic_energy_and_motion": "Ca 80%"}, {"frequency_cm-1": 167, "symmetry": "B", "area_percent_of_strongest": 1, "kinetic_energy_and_motion": "Ca 44%, O 40%, Al 16%"}, {"frequency_cm-1": 181, "symmetry": "A", "area_percent_of_strongest": "<1", "kinetic_energy_and_motion": "Ca 58%, O 29%"}, {"frequency_cm-1": 183, "symmetry": "B", "area_percent_of_strongest": "<1", "kinetic_energy_and_motion": "Ca 55%, O 36%"}, {"frequency_cm-1": 194, "symmetry": "A", "area_percent_of_strongest": 1, "kinetic_energy_and_motion": "Ca 71%, O 19%"}, {"frequency_cm-1": 197, "symmetry": "A", "area_percent_of_strongest": 11, "kinetic_energy_and_motion": "O 64%, Ca 21%, Al 15%"}, {"frequency_cm-1": 203, "symmetry": "B", "area_percent_of_strongest": 4, "kinetic_energy_and_motion": "O 59%, Ca 32%"}, {"frequency_cm-1": 207, "symmetry": "A", "area_percent_of_strongest": 7, "kinetic_energy_and_motion": "O 68%, Ca 21%"}, {"frequency_cm-1": 208, "symmetry": "B", "area_percent_of_strongest": 2, "kinetic_energy_and_motion": "Ca 42%, O 41%, Al 17%"}, {"frequency_cm-1": 219, "symmetry": "A", "area_percent_of_strongest": 2, "kinetic_energy_and_motion": "Ca 40%, O 34%, Al 26%"}, {"frequency_cm-1": 221, "symmetry": "B", "area_percent_of_strongest": "<1", "kinetic_energy_and_motion": "Ca 52%, O 31%, Al 17%"}, {"frequency_cm-1": 229, "symmetry": "A", "area_percent_of_strongest": "<1", "kinetic_energy_and_motion": "O 56%, Al 37%"}, {"frequency_cm-1": 241, "symmetry": "B", "area_percent_of_strongest": 1, "kinetic_energy_and_motion": "O 55%, Ca 23%, Al 22%"}, {"frequency_cm-1": 248, "symmetry": "A", "area_percent_of_strongest": 2, "kinetic_energy_and_motion": "O 57%, Al 23%, Ca 20%"}, {"frequency_cm-1": 263, "symmetry": "B", "area_percent_of_strongest": "<1", "kinetic_energy_and_motion": "Ca 46%, O 42%"}, {"frequency_cm-1": 264, "symmetry": "A", "area_percent_of_strongest": 1, "kinetic_energy_and_motion": "O 53%, Al 35%"}, {"frequency_cm-1": 268, "symmetry": "A", "area_percent_of_strongest": 3, "kinetic_energy_and_motion": "O 54%, Al 23%, Ca 23%"}, {"frequency_cm-1": 270, "symmetry": "B", "area_percent_of_strongest": "<1", "kinetic_energy_and_motion": "O 52%, Al 34%"}, {"frequency_cm-1": 286, "symmetry": "B", "area_percent_of_strongest": 1, "kinetic_energy_and_motion": "O 53%, Al 31%, Ca 16%"}, {"frequency_cm-1": 287, "symmetry": "B", "area_percent_of_strongest": 1, "kinetic_energy_and_motion": "O 61%, Al 28%"}, {"frequency_cm-1": 299, "symmetry": "B", "area_percent_of_strongest": 1, "kinetic_energy_and_motion": "O 57%, Al 25%, Ca 18%"}, {"frequency_cm-1": 303, "symmetry": "A", "area_percent_of_strongest": 2, "kinetic_energy_and_motion": "O 78%, Al 18%"}, {"frequency_cm-1": 307, "symmetry": "B", "area_percent_of_strongest": "<1", "kinetic_energy_and_motion": "O 57%, Al 22%, Ca 21%"}, {"frequency_cm-1": 326, "symmetry": "B", "area_percent_of_strongest": 1, "kinetic_energy_and_motion": "O 54%, Al 30%, Ca 15%"}, {"frequency_cm-1": 336, "symmetry": "A", "area_percent_of_strongest": 2, "kinetic_energy_and_motion": "O 59%, Al 23%, Ca 19%"}, {"frequency_cm-1": 356, "symmetry": "A", "area_percent_of_strongest": "<1", "kinetic_energy_and_motion": "O 65%, Al 32%"}, {"frequency_cm-1": 364, "symmetry": "A", "area_percent_of_strongest": 1, "kinetic_energy_and_motion": "O 70%, Al 25%"}, {"frequency_cm-1": 371, "symmetry": "B", "area_percent_of_strongest": "<1", "kinetic_energy_and_motion": "O 75%, Al 22%"}, {"frequency_cm-1": 375, "symmetry": "A", "area_percent_of_strongest": 5, "kinetic_energy_and_motion": "O 73%, Al 24%"}, {"frequency_cm-1": 394, "symmetry": "A", "area_percent_of_strongest": "<1", "kinetic_energy_and_motion": "O 68%, Al 26%"}, {"frequency_cm-1": 395, "symmetry": "B", "area_percent_of_strongest": "<1", "kinetic_energy_and_motion": "O 70%, Al 28%"}, {"frequency_cm-1": 400, "symmetry": "B", "area_percent_of_strongest": "<1", "kinetic_energy_and_motion": "O 62%, Al 36%"}, {"frequency_cm-1": 413, "symmetry": "A", "area_percent_of_strongest": "<1", "kinetic_energy_and_motion": "O 50%, Al 48%"}, {"frequency_cm-1": 420, "symmetry": "B", "area_percent_of_strongest": "<1", "kinetic_energy_and_motion": "O 67%, Al 29%"}, {"frequency_cm-1": 428, "symmetry": "B", "area_percent_of_strongest": "<1", "kinetic_energy_and_motion": "O 51%, Al 47%"}, {"frequency_cm-1": 430, "symmetry": "A", "area_percent_of_strongest": "<1", "kinetic_energy_and_motion": "O 59%, Al 41%"}, {"frequency_cm-1": 446, "symmetry": "B", "area_percent_of_strongest": "<1", "kinetic_energy_and_motion": "O 49%, Al 49%"}, {"frequency_cm-1": 449, "symmetry": "A", "area_percent_of_strongest": 2, "kinetic_energy_and_motion": "O 74%, Al 22%"}, {"frequency_cm-1": 454, "symmetry": "A", "area_percent_of_strongest": 5, "kinetic_energy_and_motion": "O 62%, Al 35%"}, {"frequency_cm-1": 459, "symmetry": "B", "area_percent_of_strongest": 1, "kinetic_energy_and_motion": "O 73%, Al 23%"}, {"frequency_cm-1": 510, "symmetry": "B", "area_percent_of_strongest": 4, "kinetic_energy_and_motion": "O 80%, Al 19%"}, {"frequency_cm-1": 514, "symmetry": "A", "area_percent_of_strongest": 100, "kinetic_energy_and_motion": "O 91%"}, {"frequency_cm-1": 532, "symmetry": "B", "area_percent_of_strongest": "<1", "kinetic_energy_and_motion": "O 84%"}, {"frequency_cm-1": 545, "symmetry": "A", "area_percent_of_strongest": 1, "kinetic_energy_and_motion": "O 60%, Al 40%"}, {"frequency_cm-1": 586, "symmetry": "B", "area_percent_of_strongest": 1, "kinetic_energy_and_motion": "O 59%, Al 40%"}, {"frequency_cm-1": 608, "symmetry": "A", "area_percent_of_strongest": 1, "kinetic_energy_and_motion": "Al 51%, O 49%; stretches Al–O"}, {"frequency_cm-1": 609, "symmetry": "A", "area_percent_of_strongest": 1, "kinetic_energy_and_motion": "Al 58%, O 41%; stretches Al–O"}, {"frequency_cm-1": 623, "symmetry": "B", "area_percent_of_strongest": "<1", "kinetic_energy_and_motion": "Al 73%, O 27%; stretches Al–O"}, {"frequency_cm-1": 645, "symmetry": "A", "area_percent_of_strongest": 1, "kinetic_energy_and_motion": "O 60%, Al 40%; stretches Al–O"}, {"frequency_cm-1": 650, "symmetry": "B", "area_percent_of_strongest": "<1", "kinetic_energy_and_motion": "Al 59%, O 41%; stretches Al–O"}, {"frequency_cm-1": 660, "symmetry": "A", "area_percent_of_strongest": "<1", "kinetic_energy_and_motion": "Al 58%, O 41%; stretches Al–O"}, {"frequency_cm-1": 665, "symmetry": "A", "area_percent_of_strongest": 2, "kinetic_energy_and_motion": "Al 61%, O 39%; stretches Al–O"}, {"frequency_cm-1": 669, "symmetry": "B", "area_percent_of_strongest": "<1", "kinetic_energy_and_motion": "Al 56%, O 43%; stretches Al–O"}, {"frequency_cm-1": 702, "symmetry": "B", "area_percent_of_strongest": 1, "kinetic_energy_and_motion": "Al 61%, O 39%; stretches Al–O"}, {"frequency_cm-1": 721, "symmetry": "A", "area_percent_of_strongest": "<1", "kinetic_energy_and_motion": "Al 52%, O 47%; stretches Al–O"}, {"frequency_cm-1": 725, "symmetry": "B", "area_percent_of_strongest": "<1", "kinetic_energy_and_motion": "O 53%, Al 47%; stretches Al–O"}, {"frequency_cm-1": 759, "symmetry": "B", "area_percent_of_strongest": "<1", "kinetic_energy_and_motion": "O 84%, Al 16%; stretches Al–O"}, {"frequency_cm-1": 776, "symmetry": "A", "area_percent_of_strongest": 2, "kinetic_energy_and_motion": "O 70%, Al 30%; stretches Al–O"}, {"frequency_cm-1": 780, "symmetry": "A", "area_percent_of_strongest": 2, "kinetic_energy_and_motion": "O 70%, Al 30%; stretches Al–O"}, {"frequency_cm-1": 789, "symmetry": "B", "area_percent_of_strongest": "<1", "kinetic_energy_and_motion": "O 69%, Al 31%; stretches Al–O"}, {"frequency_cm-1": 795, "symmetry": "B", "area_percent_of_strongest": 1, "kinetic_energy_and_motion": "O 74%, Al 25%; stretches Al–O"}, {"frequency_cm-1": 800, "symmetry": "A", "area_percent_of_strongest": "<1", "kinetic_energy_and_motion": "O 71%, Al 29%; stretches Al–O"}, {"frequency_cm-1": 813, "symmetry": "A", "area_percent_of_strongest": 1, "kinetic_energy_and_motion": "O 72%, Al 28%; stretches Al–O"}, {"frequency_cm-1": 826, "symmetry": "B", "area_percent_of_strongest": "<1", "kinetic_energy_and_motion": "O 73%, Al 27%; stretches Al–O"}, {"frequency_cm-1": 827, "symmetry": "A", "area_percent_of_strongest": "<1", "kinetic_energy_and_motion": "O 70%, Al 30%; stretches Al–O"}, {"frequency_cm-1": 844, "symmetry": "A", "area_percent_of_strongest": 1, "kinetic_energy_and_motion": "O 78%, Al 22%; stretches Al–O"}, {"frequency_cm-1": 846, "symmetry": "B", "area_percent_of_strongest": "<1", "kinetic_energy_and_motion": "O 77%, Al 23%; stretches Al–O"}, {"frequency_cm-1": 866, "symmetry": "B", "area_percent_of_strongest": 1, "kinetic_energy_and_motion": "O 72%, Al 27%; stretches Al–O"}, {"frequency_cm-1": 878, "symmetry": "A", "area_percent_of_strongest": "<1", "kinetic_energy_and_motion": "O 80%, Al 20%; stretches Al–O"}, {"frequency_cm-1": 887, "symmetry": "B", "area_percent_of_strongest": "<1", "kinetic_energy_and_motion": "O 76%, Al 24%; stretches Al–O"}, {"frequency_cm-1": 889, "symmetry": "A", "area_percent_of_strongest": "<1", "kinetic_energy_and_motion": "O 80%, Al 20%; stretches Al–O"}, {"frequency_cm-1": 895, "symmetry": "B", "area_percent_of_strongest": "<1", "kinetic_energy_and_motion": "O 78%, Al 22%; stretches Al–O"}], "optical_modes_by_where_symmetry_allows_them": {"Raman and infrared": "41A + 40B"}, "mean_electronic_permittivity": 2.77}, "structure": {"cell": {"a": 5.072, "b": 8.63, "c": 8.19, "beta": 94.89}, "sites": [["Ca", "2a", 0.2027, 0, 0.0306], ["Ca", "2a", 0.2625, 0.0062, 0.4693], ["Al", "2a", 0.1997, 0.6792, 0.3208], ["Al", "2a", 0.2105, 0.683, 0.7125], ["Al", "2a", 0.2857, 0.343, 0.8149], ["Al", "2a", 0.2817, 0.3528, 0.2034], ["O", "2a", 0.0591, 0.8145, 0.8369], ["O", "2a", 0.08, 0.4966, 0.7399], ["O", "2a", 0.0911, 0.1743, 0.8142], ["O", "2a", 0.0943, 0.7347, 0.5117], ["O", "2a", 0.3624, 0.5008, 0.3451], ["O", "2a", 0.3806, 0.4105, 0.0135], ["O", "2a", 0.4155, 0.8289, 0.2747], ["O", "2a", 0.4406, 0.1765, 0.2632]], "relaxed_in": "r²SCAN", "starting_structure": "a guess, made by putting other elements into another crystal's structure, and relaxing or resizing it with learned potentials"}, "ground_state": {"method": "r²SCAN", "program": "dft", "energy_above_hull_meV_per_atom": 15, "magnetic_order": "none"}, "notes_on_the_results": {"notes": ["In the vibration at 514 cm⁻¹, with the largest move of an atom taken as 0.1 Å, the first-order changes of length include +0.01 to +0.06 Å for Al–O (1.74 to 1.77 Å long, and changing most at 1.76) and −0.11 to +0.01 Å for Ca–O (2.31 to 2.69 Å long, and changing most at 2.36).", "For the three strongest lines, the sites with at least 15% of the kinetic energy are: O3 (15%) in the A line at 514 cm⁻¹; O3 (27%) and O1 (21%) in the A line at 93 cm⁻¹; Ca2 (65%) in the A line at 129 cm⁻¹. An element's sites are numbered in the structure's order.", "Polar modes are given at their transverse frequencies, with only the Raman area that is scattered within about 15 cm⁻¹ of those. Their longitudinal and oblique waves scatter at other frequencies, up to 941 cm⁻¹, and are left out of the lines, the total and the shares.", "The remaining notes are on the crystal's structure and ground state.", "The crystal lies 15 meV per atom above another structure of this formula, one from the Materials Project in space group P2_1/m."]}, "run_times": {"this_property": ["r²SCAN DFPT Γ-point phonons, permittivity and Born charges with their ground state (28 atoms, 36 k-points, further k-points of its own for the field's response): 78 s on 16 vCPUs (AMD EPYC).", "r²SCAN DFPT Raman tensors and χ⁽²⁾ with their ground state (28 atoms, 12 k-points, 45-point k-mesh for the density and further k-points of its own for the field's response): 2.2 min on 16 vCPUs (Intel Xeon).", "Together these used 56 vCPU-minutes."]}}